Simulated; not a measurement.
{"formula": "YPaSe4", "space_group": "C2/m", "property": "orbital make-up of the electronic states", "method": {"name": "r²SCAN+rVV10, with Löwdin's projections of the states", "program": "our DFT code", "known_error": "In our tests on 61 crystals, our DFT code and VASP agreed within 0.05 eV on a centre and 1 point on a share nine times in ten, but another choice of orbitals often changes a share by 10 to 60% of itself, and typically moves a centre by 0.1 eV, or by 0.3 for an early metal's d and 0.7 for a metal's p."}, "notes": ["Our DFT code projects the states on free atoms' orbitals, made orthogonal by Löwdin's method, and our own script averages over energy, so counts and shares are approximate.", "A shell's centre is the mean energy of the middle 80% of its filled states, over all its element's atoms, and its marks are the means around their 10% and 90% points. Its count includes its share of the bonds, so a formally empty shell has one too.", "In reality the 5f states of Pa are much changed by spin–orbit coupling and by correlation, which are left out, so their figures are only a rough guide.", "The shares of the highest filled and the lowest empty state are means over any states that are degenerate with them. Those within 0.3 eV can differ, since a flatter band nearby can outweigh that state.", "The rest of the states lies in shells that aren't named, such as most elements' outer s, or in no orbital, as between the atoms. Most metals' empty p shells aren't projected on, so their neighbours' counts and shares take in part of that weight.", "The d shells of Y and Pa are wide enough to take in part of the neighbours' states, so their weight in the filled states can be too high.", "These states are calculated without spin–orbit coupling, which would split Se 4p.", "The remaining notes are on the crystal's structure and ground state.", "Few compounds of Pa have been made, so a missing competing phase is likelier than usual.", "The gap in r²SCAN+rVV10 is typically 20 to 30% too narrow, by our tests.", "With spin–orbit coupling a gap in r²SCAN+rVV10 is usually too narrow, so it needn't be nearer the real one than the gap without."], "caution": "The crystal's structure or ground state is in some doubt; see the notes after the results.", "structure": {"cell": {"a": 14.247, "b": 4.159, "c": 7.065, "beta": 120.23}, "sites": [["Y", "2a", 0, 0, 0], ["Pa", "2d", 0, 0.5, 0.5], ["Se", "4i", 0.1242, 0, 0.7816], ["Se", "4i", 0.3779, 0, 0.6989]], "relaxed_in": "r²SCAN+rVV10", "starting_structure": "a calculated one from the Alexandria database"}, "values": {"filled_shells": {"Y 4d": {"electrons_per_atom": 1.7, "centre_eV": null, "lower_mark_eV": null, "upper_mark_eV": -1.2}, "Pa 6d": {"electrons_per_atom": 2.7, "centre_eV": null, "lower_mark_eV": null, "upper_mark_eV": -1.6}, "Pa 5f": {"electrons_per_atom": 1.6, "centre_eV": -1.29, "lower_mark_eV": -2.8, "upper_mark_eV": -0.7}, "Se 4p": {"electrons_per_atom": 4.4, "centre_eV": -1.92, "lower_mark_eV": -3.2, "upper_mark_eV": -0.8}}, "shares_within_0.3_eV_of_the_valence_band_top_percent": {"Se 4p": 90, "Pa 5f": 5, "Pa 6d": 2, "Y 4d": 1, "the rest": 2}, "shares_within_0.3_eV_of_the_conduction_band_bottom_percent": {"Pa 5f": 93, "Y 4d": 2, "Pa 6d": 2, "Se 4p": 2, "the rest": 1}, "shares_of_the_highest_filled_state_percent": {"Se 4p": 96, "Pa 6d": 2, "the rest": 2}, "shares_of_the_lowest_empty_state_percent": {"Pa 5f": 91, "Y 4d": 6, "Se 4p": 2, "the rest": 1}}, "ground_state": {"method": "r²SCAN+rVV10", "program": "our DFT code", "energy_above_hull_meV_per_atom": 25, "magnetic_order": "none"}, "notes_on_the_results": {"notes": ["Part of Y 4d lies far down, among the s bands, which pull its lower mark down to −10.4 eV, and can pull its centre too, which comes out at −2.76 eV, so neither is given as a value.", "Part of Pa 6d lies far down, among the s bands, which pull its lower mark down to −12.1 eV, and can pull its centre too, which comes out at −3.86 eV, so neither is given as a value.", "Energies are from the valence-band top, and states are counted down to −12 eV, or −17 for Y 4d, Pa 6d and Se 4p. A shell may have gaps between its marks, so its centre is a mean and needn't be a level. Weight in a distant band can pull a mark far out, and the centre too.", "The remaining notes are on the crystal's structure and ground state.", "The crystal lies 25 meV per atom above another structure of this formula, one from our own calculations in space group P-1."]}, "run_times": {"this_property": ["Our DFT code, r²SCAN+rVV10 single point with density of states (6 atoms, 196 k-points, 1,764-point k-mesh for the density of states): 44 s on 16 vCPUs (Intel Xeon)."]}}